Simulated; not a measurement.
{"fragment": "AlH2F", "formula": "AlH2F", "face": "CoAl(110)", "about": "Part of a network of reactions for the thermal atomic layer deposition of CoAl on itself. The slab was cut from the crystal at rev-vdW-DF2's lattice (a = 2.839 Å), and is 6.2 Å thick, with its lowest 50% of atoms held and Al and Co outermost. It's the face that NiAl and RhAl have lowest in rev-vdW-DF2, and its surface energy is 5% above that of CoAl's own lowest, (210), at the middle of the film's range of chemical potentials. In rev-vdW-DF2's tests of this slab with Cl, CO and an adatom, a finer k-mesh than the energies' moved an energy of adsorption by up to 0.02 eV (0.8%), a wider cell (where the site was the same) by 0.006 eV (0.3%), and more held layers by 0.04 eV (1.9%), where the percentages are of those energies' mean size. The clean slab has no moment in rev-vdW-DF2, but r²SCAN+rVV10 has a magnetic state that is 41 meV an atom lower, which isn't used.", "method": "Plane-wave PAW DFT. rev-vdW-DF2 made the structures and vibrations, from starts that learned potentials proposed, and r²SCAN+rVV10, optB88-vdW and RPBE are single points on those structures. optB88-vdW is close kin to rev-vdW-DF2, so their agreement shows little, and RPBE has no dispersion, so it binds large fragments too weakly. A star marks what is adsorbed. Each fragment is alone in its cell on a clean face, where a film that grows is crowded and rough. Energies are electronic, with no zero-point energy unless they say so. The slab is Al32Co32, with its lowest 32 atoms held, in a cell of 0.91 nm² by 22.5 Å, with a dipole correction. Its k-mesh is 2×2 shifted for structures and 3×3 shifted for energies, which are extrapolated from a Gaussian smearing of 0.2 eV. Each energy had a search for lower electronic states. rev-vdW-DF2's also tested for a magnet, and the other methods have spin only where it found one. Free molecules and solids were relaxed in rev-vdW-DF2 too, in cells and meshes of their own, and each method has one cutoff for them and the slab. Atoms count as bonded within 1.22 times the sum of their covalent radii plus 0.1 Å, and hollows of different stacking aren't told apart. Wavenumbers are with the slab held still, so by the reduced mass the stretch of a bond to one of its atoms is too low, by up to about half where that atom is much the lighter.", "search": "The learned potential PET-MAD relaxed 40 starts, which were made by docking it at random sites. It then tried 16 changes to the lowest. Another learned potential relaxed 96 more starts. DFT relaxed 2 of the proposed structures.", "known_errors": ["Against 9 binding energies of H, O and small molecules on Ru, Rh and Ir, derived from measurements, the mean absolute error was 0.33 eV (29% of the mean size) in rev-vdW-DF2, 0.49 (43%) in r²SCAN+rVV10, 0.33 (29%) in optB88-vdW and 0.29 (25%) in RPBE. In rev-vdW-DF2, all of them were too strong. RPBE's error is mostly that of NH₃ and two alkanes, which it binds too weakly or not at all. In rev-vdW-DF2, 7 differences between them of over 0.2 eV (0.61 on average) were 25% off, and 100% had the right sign. So rev-vdW-DF2 missed our pass mark (0.2 eV and 25%, with differences under 50% off and 85% right in sign). Trends between faces are barely tested. No measured case had a halogen, a precursor or a large ligand, or was on Mo or a compound.", "In all 26 whole reactions that were checked against tabulated enthalpies (of metal halides, carbonyls and RuO₄), all four methods put the way from the gaseous precursor to the film too far uphill, by a mean 1.6 to 1.9 eV a molecule (47% to 57% of the mean size). Their spread doesn't show this error, and how it's shared among the steps is unknown.", "A random 75 early fragments were searched again, about three times as hard and from another seed. In rev-vdW-DF2 that found a state over 0.1 eV lower (3% of a mean formation energy) in 6 of them, by at most 0.8 eV. The larger ones among them had had about 50 to 65 starts on PET-MAD, where later ones have 112."], "first_starts_that_became_something_else_on_PET-MAD": {"AlHF* + H*": 7, "AlF* + 2 H*": 7}, "adsorption_energy_eV": {"reaction": "AlH2F(g) → AlH2F*", "rev-vdW-DF2": -3.45, "r²SCAN+rVV10": -4.0, "optB88-vdW": -3.25, "RPBE": -2.94, "range": "1.06 eV, 31% of their mean size (0.75 eV without RPBE)", "signs": "agree"}, "formation_energy_eV": {"reaction": "Al(solid) + HF(g) + 0.5 H2(g) → AlH2F*", "rev-vdW-DF2": -3.89, "r²SCAN+rVV10": -4.33, "optB88-vdW": -3.92, "RPBE": -3.35, "range": "0.98 eV, 25% of their mean size (0.44 eV without RPBE)", "signs": "agree"}, "desorption": {"about": "Whole, by detailed balance with an ideal gas, assuming that every collision sticks with no barrier, on 15 sites a nm². It may react sooner. The adsorbate's atoms vibrate harmonically on a rigid slab, with imaginary modes and those under 50 cm⁻¹ raised to that, which understates the entropy of what is loosely bound.", "°C": [200, 300, 400], "rev-vdW-DF2_zero_point_change_on_adsorbing_eV": 0.01, "free_energy_of_adsorption_at_10_Pa_eV": {"rev-vdW-DF2": [-2.26, -2.03, -1.79], "r²SCAN+rVV10": [-2.82, -2.58, -2.35], "optB88-vdW": [-2.07, -1.83, -1.6], "RPBE": [-1.75, -1.52, -1.28]}, "log10_rate_constant_per_s": {"rev-vdW-DF2": [-20.0, -13.8, -9.4], "r²SCAN+rVV10": [-26.0, -18.7, -13.6], "optB88-vdW": [-18.0, -12.1, -8.0], "RPBE": [-14.6, -9.3, -5.6], "range": [11.4, 9.4, 8.0], "range_without_RPBE": [8.0, 6.6, 5.6]}}, "in_rev-vdW-DF2": {"bonded": "Al to 2 Al and 2 Co; H to 1 Co (×2)", "bonds_to_the_slab_Å": {"Al1–Co(s)": [2.31, 2.31], "Al1–Al(s)": [2.79, 2.8], "H3–Co(s)": [1.53], "H4–Co(s)": [1.53]}, "own_bonds_Å": {"Al1–F2": 1.66, "Al1–H3": 2.0, "Al1–H4": 2.0}, "bader_charge_e": 0.36, "bader_charges_e": {"Al1": 1.92, "F2": -0.87, "H3": -0.35, "H4": -0.35}, "work_function_eV": {"clean": 5.0, "with_it": 5.33}, "d_band_centre_of_the_bonded_atoms_when_clean_eV": -0.72, "largest_move_of_a_slab_atom_Å": 0.14, "wavenumbers_cm-1": "67 98 161 226 236 248 253 503 512 837 1769 1773", "poses_and_their_eV_above_it_on_the_structures_mesh": [["Al to 2 Al and 2 Co; H to 1 Co (×2)", 0.0], ["Al to 2 Al and 2 Co; F to 1 Al; H to 1 Co", 0.67]], "structure_Å": "Al1 0.00 0.00 1.75; F2 0.00 0.00 3.41; H3 -1.14 -1.60 1.38; H4 1.13 1.62 1.38; Al(s) -1.71 1.21 -0.10; Al(s) 1.71 -1.21 -0.10; Co(s) 0.83 1.18 -0.06; Co(s) -0.83 -1.18 -0.06"}, "run_times": ["a search for a fragment's poses with the learned potential PET-MAD (68 atoms): 211 s on 16 vCPUs (Intel Xeon).", "relaxations with a learned potential, and not DFT (68 atoms): 13 s on one shared H100.", "rev-vdW-DF2 relaxation of a slab, 3 runs (64 to 68 atoms): 17 to 64 s each on 16 vCPUs (AMD EPYC, Intel Xeon).", "rev-vdW-DF2 single point on a slab, with a search for lower electronic states, 3 runs (64 to 68 atoms): 11 to 285 s each on 16 vCPUs (AMD EPYC).", "r²SCAN+rVV10 single point on a slab, with a search for lower electronic states, 2 runs (64 to 68 atoms): 62 to 161 s each on 16 vCPUs (AMD EPYC, Intel Xeon).", "optB88-vdW single point on a slab, with a search for lower electronic states, 2 runs (64 to 68 atoms): 23 to 31 s each on 16 vCPUs (AMD EPYC).", "RPBE single point on a slab, with a search for lower electronic states, 2 runs (64 to 68 atoms): 15 to 22 s each on 16 vCPUs (AMD EPYC).", "rev-vdW-DF2 force constants of an adsorbate by finite differences in the DFT code (68 atoms): 580 s on 16 vCPUs (Intel Xeon)."]}